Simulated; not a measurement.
{"formula": "MoNiB", "space_group": "Pnma", "property": "plasma frequency and Fermi velocity", "method": {"name": "r²SCAN", "program": "The DFT code and BoltzTraP2 26.3.1", "known_error": "In our tests on 28 metals, its plasma frequencies missed the measured ones by 13% in the median and were mostly too high, most of all in the magnets Fe and FeSn, at 1.7 and 2.6 times the measured."}, "notes": ["BoltzTraP2 interpolated the bands from 696 irreducible k-points. The sums over the Fermi surface are at 300 K, without spin–orbit coupling. The plasma frequency is Drude's, unscreened. All electrons are taken to have one mean free path λ, which isn't calculated. Correlations that make electrons heavier are left out."], "values": {"plasma_frequency_eV": 3.02, "rms_fermi_velocity_1e5_m_per_s": 2.43, "resistivity_times_mean_free_path_1e-16_ohm_m2": 14.3, "lowest_plasma_frequency_eV": 3.01, "highest_plasma_frequency_eV": 3.03, "resistivity_times_mean_free_path_along_best_axis_1e-16_ohm_m2": 13.7, "resistivity_times_mean_free_path_along_worst_axis_1e-16_ohm_m2": 15.2}, "structure": {"cell": {"a": 5.714, "b": 3.246, "c": 6.601}, "sites": [["Mo", "4c", 0.0286, 0.25, 0.169], ["Ni", "4c", 0.1453, 0.25, 0.5572], ["B", "4c", 0.2721, 0.25, 0.871]], "relaxed_in": "r²SCAN", "starting_structure": "a calculated one from the Alexandria database"}, "ground_state": {"method": "r²SCAN", "program": "dft", "energy_above_hull_meV_per_atom": 15, "magnetic_order": "none"}, "notes_on_the_results": {"notes": ["The plasma frequency is 3.03 eV along c, 3.02 along a and 3.01 along b, with a root mean square of 3.02. On their own k-mesh, these sums have 0.60 states per eV and atom at the Fermi level.", "The resistivity times λ is 13.7 × 10⁻¹⁶ Ω m² along a, 14.1 along c and 15.2 along b, with a harmonic mean of 14.3."]}, "run_times": {"this_property": ["r²SCAN single point with band energies, 5 runs (12 atoms, 360 k-points): from 8 s (bands at 112 k-points) to 15 s (bands at 696 k-points) on 16 vCPUs (AMD EPYC), summing to 58 s.", "BoltzTraP2, band interpolation and Boltzmann transport, 3 runs (12 atoms): from 3 s (7 bands, 272 irreducible k-points) to 5 s (8 bands, 696 irreducible k-points) on 4 vCPUs (AMD EPYC), summing to 12 s.", "Together these used 16 vCPU-minutes."]}}